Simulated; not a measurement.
{"formula": "FeInAlF6", "space_group": "C2", "property": "magnetic ground state among collinear orders", "method": {"name": "r²SCAN+U (U = 2.5 eV on Fe)", "program": "dft", "known_error": "On oxides and halides with a U in our tests, it told rightly whether a magnet has a net moment or is an antiferromagnet in 158 of 184, missed measured ordered moments by 0.3 μB on average, and gave an order to 10 of 11 that really have none. Its competing phases and elements may have used one too. Put on one zero, their energies agreed within 0.13 meV per atom in nine of ten, but about one magnetic run in fifty ended in another state."}, "notes": ["The moments are spins alone, and a site's is that within a sphere whose radius is about 0.4 of its atom's shortest bond.", "The crystal's structure is within 0.1 Å of space group P312.", "In our tests on five chlorides and bromides, the gap in r²SCAN with a U was up to 1.5 eV too narrow. We have tested no fluoride, whose gap may be several eV too narrow.", "With a U, an order of the d orbitals can distort a crystal far more than it really does."], "caution": "Some of these results are doubtful; see the notes after them.", "values": {"magnetic_order": "ferromagnetic", "kind_of_order_is_decided_in_this_method": false, "net_moment_μB_per_formula_unit": 4.0, "magnetisation_T": 0.33, "site_moments_μB": {"Fe": 3.5}}, "structure": {"cell": {"a": 5.262, "b": 9.136, "c": 5.896, "beta": 90.12}, "sites": [["Fe", "2a", 0, 0, 0], ["In", "2b", 0, 0.6645, 0.5], ["Al", "2a", 0, 0.3332, 0], ["F", "4c", 0.1213, 0.1843, 0.8263], ["F", "4c", 0.1562, 0.4676, 0.8233], ["F", "4c", 0.212, 0.8442, 0.8296]], "relaxed_in": "r²SCAN+U (U = 2.5 eV on Fe)", "starting_structure": "a calculated one from the Alexandria database"}, "ground_state": {"method": "r²SCAN+U", "program": "dft", "energy_above_hull_meV_per_atom": 55}, "notes_on_the_results": {"notes": ["The lowest orders that were compared lie within 1 meV per magnetic atom of each other, so in this method the crystal would order only below about 10 K, if at all, unless other pairs of spins couple more strongly.", "The crystal's relaxation began in space group P312 with 9 atoms in the primitive cell, and didn't keep that symmetry.", "The magnetic order is undecided, since the lowest states are too close to rank with confidence. One of them has opposed spins and no net moment, and the values are for another.", "This is the lowest state found from seven collinear starts. With the full k-points, and relaxed only where that promised a gain, the best other state, in which the share of Fe–Fe pairs that are opposed is 2/3 at 5.27 Å and all at 5.90 Å, lies within 0.1 meV per Fe of it. The gap depends on the order: in r²SCAN+U and on the same k-points, another state, with opposed spins and no net moment, has a gap that is 0.06 eV wider.", "The electrons with a U may settle in several states, and this is the lowest that a search found in this cell. The orbitals with a U have less symmetry than the starting structure, and the atoms were free to follow."]}}